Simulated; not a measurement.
{"formula": "Cd2TeS", "space_group": "I-42d", "property": "surface energy and band edges", "of": {"face": "(0 0 1)", "termination": "half a plane of Cd, with TeS at 1.54 Å beneath it as cut"}, "method": {"name": "r²SCAN+rVV10 on a slab, with HSE06 for the band edges that are marked so", "program": "dft", "known_error": "In our tests on ten faces, ionisation energies were on average 0.4 eV off in HSE06 and 0.8 in r²SCAN, and up to 1.1 and 1.7 too low (MgO), and seven faces' affinities 0.3 and 0.4 eV off on average, and up to 0.9 and 1.2; the surface energy is untested."}, "notes": ["The cut leaves half of one plane on each side, and a face that ends in a whole plane can have very different values.", "The cut breaks 5.2 Cd–S (2.55 Å) and 5.2 Cd–Te (2.81 Å) bonds per nm², for the two new faces together.", "The slab is bare and stoichiometric. A learned potential (PET-OMat) chose its cut and starting positions, from which r²SCAN+rVV10 relaxed it, with its middle held. A reconstruction may have been missed.", "The remaining notes are on the crystal's structure and ground state.", "Without spin–orbit coupling, a narrow gap in r²SCAN+rVV10 of a compound of Sb, Te, Hg or Tl can be too wide as well as too narrow.", "With spin–orbit coupling a gap in r²SCAN+rVV10 is usually too narrow, so it needn't be nearer the real one than the gap without."], "caution": "Some of these results are doubtful; see the notes after them.", "values": {"surface_energy_J_per_m2": 0.54, "ionisation_energy_eV": 5.49, "electron_affinity_eV": 4.31, "ionisation_energy_hse06_eV": 5.73, "electron_affinity_hse06_eV": 4.09, "gap_at_face_eV": 1.18, "tensile_surface_stress_averaged_over_directions_N_per_m": 0.1, "outer_atoms_move_out_from_slab_middle_A": {"Cd": -1.33}}, "structure": {"cell": {"a": 6.185, "c": 12.311}, "sites": [["Cd", "8d", 0.2867, 0.25, 0.125], ["Te", "4a", 0, 0, 0], ["S", "4b", 0, 0, 0.5]], "relaxed_in": "r²SCAN+rVV10", "starting_structure": "a calculated one from the Alexandria database", "slab": {"atoms": 32, "thickness_A": 24.6, "surface_cell": {"a": 6.18, "b": 6.18, "gamma": 90.0}}}, "ground_state": {"method": "r²SCAN+rVV10", "program": "dft", "energy_above_hull_meV_per_atom": 19, "magnetic_order": "none"}, "notes_on_the_results": {"notes": ["Relaxing moves Cd atoms by up to 1.3 Å, so the values are of a face that has rearranged, and may no longer end as it was cut.", "The values leave out spin–orbit coupling, which takes the crystal's gap from 1.18 to 1.06 eV, and can move both band edges.", "The remaining notes are on the crystal's structure and ground state.", "Learned potentials relaxed some other structures of this formula and put them higher, and DFT didn't calculate them, so one may still be lower."]}, "run_times": {"this_property": ["The learned potential PET-OMat, first guess at the structure, which DFT may not use (8 atoms): 13 s on 4 vCPUs (AMD EPYC).", "The learned potential PET-OMat, screening and relaxations of candidate slabs, 3 runs (at most 128 atoms): from 36 s (1 face) to 3.0 min (13 faces) on 16 vCPUs, summing to 4.3 min.", "r²SCAN+rVV10 relaxation in a fixed cell, 6 runs (cell with vacuum): from 27 s (40 atoms, 3 k-points, 4 steps) to 67 s (40 atoms, 9 k-points, 6 steps) on 16 vCPUs (AMD EPYC), summing to 4.5 min.", "r²SCAN+rVV10 single point, 7 runs: from 10 s (8 atoms, 54 k-points) to 52 s (24 atoms, 9 k-points, cell with vacuum) on 4 vCPUs (AMD EPYC), summing to 3.2 min.", "r²SCAN+rVV10 single point, 5 runs (cell with vacuum): from 19 s (24 atoms, 16 k-points) to 92 s (64 atoms, 8 k-points) on 16 vCPUs (AMD EPYC), summing to 3.5 min.", "r²SCAN+rVV10 single point with band energies, 3 runs (cell with vacuum): from 43 s (32 atoms, 16 k-points, bands at 16 k-points) to 3.2 min (64 atoms, 8 k-points, bands at 14 k-points) on 16 vCPUs (AMD EPYC), summing to 5.2 min.", "r²SCAN+rVV10 single point with band energies, 2 runs (8 atoms, bands at 1 k-point): 10 s (75 k-points) and 10 s (32 k-points) on 4 vCPUs (AMD EPYC).", "HSE06 single point (8 atoms, 75 k-points): 16 s on 16 vCPUs (AMD EPYC).", "HSE06 single point, 3 runs (cell with vacuum): from 8.4 min (24 atoms, 4 k-points) to 78 min (40 atoms, 2 k-points) on 16 vCPUs (AMD EPYC), summing to 97 min.", "Together these used 31 vCPU-hours.", "These runs were for 3 cuts of its faces together."]}}